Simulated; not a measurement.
{"formula": "Ga3AlP4", "space_group": "P-43m", "property": "a dopant's or impurity's charge states, levels and formation energy", "of": {"defect": "Ni on Ga's site"}, "series": ["Guests on Ga's site in Ga3AlP4 (P-43m)", "Ni on Ga's site in different crystals"], "results": {"r²SCAN": {"method": {"name": "r²SCAN supercell at one k-point, searched from several starting structures in PBEsol, corrected for its size, and set against HSE06's band edges, with the energies of the states that are stable or nearly so from a larger supercell of 96 atoms", "program": "VASP 6.6.1 for the supercells and the alignment of the band edges, and our DFT code for the host's permittivities, gap in HSE06 and competing phases, with our own scripts for the search, the relaxations and the size correction", "known_error": "As it's run here, against 45 measured levels of 3d metals on a site (19 in Si or Ge), this method was 0.21 eV off on average, or 17% of the gap (101% at worst), and mostly too high, where guessing mid-gap is 24% off. Any that it didn't find in the gap (8) count as at its edge. That missed our pass mark, since it often mistook the change from one guest to another. As it's run here, 30 levels of 3d metals were 0.19 eV from measured ones on average, or 22% of their mean depth, and mostly too high. Any that it didn't find in the gap (1) count as at its edge. The tests of the method as it's run here weren't blind: the calculation, and our rules for which values count, were refined after results on those cases had been seen, though nothing was fitted to them. With earlier builds and no larger supercell, a blind test passed our mark on 28 levels of Ti to Cu, nearly all in tetrahedral semiconductors, whose depths were 0.18 eV from measured ones on average (21% of the mean depth), though both in gaps of over 3.5 eV were 0.8 eV too high. Formation energies were checked only for 8 interstitial 3d metals in Si, and were 0.43 eV (16%) from measured ones on average, and mostly too low.", "formation_energies": "They are VASP's, all lowered by 0.03 eV, which is our DFT code's difference from it on single points at a charge of −1, each with its own elements. That is because VASP's PAW files here are lighter."}, "values": {"host_band_gap_in_HSE06_eV": 2.29, "stable_charges": [0, -1, -2], "transition_levels": [{"charges": "0/-1", "above_valence_band_eV": 0.88, "below_conduction_band_eV": 1.41}, {"charges": "-1/-2", "above_valence_band_eV": 1.63, "below_conduction_band_eV": 0.66}], "formation_energy_with_fermi_level_at_valence_band_top_eV": {"0": 1.75, "-1": 2.63, "-2": 4.25, "-3": 6.66}, "formation_energy_with_fermi_level_in_mid_gap_eV": 1.48, "growth_for_these_energies": {"favours_the_defect": "most", "chemical_potentials_from_elements_at_0_K_eV": {"Ni": -0.66, "Ga": -0.74}, "in_equilibrium_with": ["solid NiP₂ from the Materials Project", "solid Ni₅P₄ from the Materials Project", "solid GaP from the Materials Project"]}, "unpaired_electrons": {"0": 3, "-1": 2, "-2": 1}}, "bader_charges": {"method": "Bader's partition of r²SCAN's density in our DFT code, on VASP's structures and spins, in units of e. They are usually much smaller than formal charges.", "by_the_cell's_charge": {"0": {"guest": 0.45, "atom_that_it_replaces": 0.92, "nearest_neighbours": [{"element": "P", "count": 4, "mean_charge": -1.12, "in_the_perfect_crystal": -1.24}]}, "−1": {"guest": 0.43, "atom_that_it_replaces": 0.92, "nearest_neighbours": [{"element": "P", "count": 4, "mean_charge": -1.2, "in_the_perfect_crystal": -1.24}]}, "−2": {"guest": 0.25, "atom_that_it_replaces": 0.92, "nearest_neighbours": [{"element": "P", "count": 4, "mean_charge": -1.22, "in_the_perfect_crystal": -1.24}]}}}, "second_code": {"method": "Our DFT code repeated the stable states in r²SCAN as single points on VASP's structures and spins, with its own PAW files and its own energies of the elements. It then searched each for a lower electronic state, with the spin free and the atoms held. The structures, the band edges, any change in a larger supercell and any hydrogen-like estimate are taken from the first calculation, so those aren't checked.", "levels_above_valence_band": {"(0/−1)": {"VASP_eV": 0.88, "dft_eV": 0.86, "difference_as_percent_of_the_gap": -0.6}, "(−1/−2)": {"VASP_eV": 1.63, "dft_eV": 1.63, "difference_as_percent_of_the_gap": 0.1}}, "formation_energy_from_the_elements_in_mid_gap": {"VASP_eV": 1.6, "dft_eV": 1.57, "difference_as_percent": -1.9}, "search_by_charge": {"0": "It found no state more than 0.05 eV lower.", "−1": "It found no state more than 0.05 eV lower.", "−2": "It found no state more than 0.05 eV lower."}}}, "HSE06": {"method": {"name": "HSE06 supercell at one k-point, with the atoms relaxed from where r²SCAN left them after a search in PBEsol, and also from where the other hybrid did, and corrected for its size, with r²SCAN's changes of energy in a larger supercell of 96 atoms", "program": "Our DFT code, after the semilocal runs in VASP 6.6.1, with our own scripts for the search, the relaxations and the size correction", "known_error": "As it's run here, against 45 measured levels of 3d metals on a site (19 in Si or Ge), this method was 0.18 eV off on average, or 16% of the gap (101% at worst), where guessing mid-gap is 24% off. Any that it didn't find in the gap (7) count as at its edge. That missed our pass mark, since it often mistook the change from one guest to another. As it's run here, 30 levels of 3d metals were 0.18 eV from measured ones on average, or 21% of their mean depth. Any that it didn't find in the gap (5) count as at its edge. The tests of the method as it's run here weren't blind: the calculation, and our rules for which values count, were refined after results on those cases had been seen, though nothing was fitted to them."}, "values": {"host_band_gap_eV": 2.29, "stable_charges": [0, -1, -2], "transition_levels": [{"charges": "0/-1", "above_valence_band_eV": 0.52, "below_conduction_band_eV": 1.76}, {"charges": "-1/-2", "above_valence_band_eV": 1.66, "below_conduction_band_eV": 0.63}], "capture_of_a_carrier": {"charge_before": -2, "captures": "hole", "zero_phonon_line_eV": 1.66, "relaxation_energy_eV": 0.16, "mean_phonon_energy_meV": 30, "huang_rhys_factor": 5.4, "classical_barrier_to_nonradiative_capture_eV": 3.43, "emission_peak_if_radiative_eV": 1.5, "emission_width_at_300_K_eV": 0.23}}}, "DD-RSH-CAM": {"method": {"name": "DD-RSH-CAM supercell at one k-point, with the atoms relaxed from where r²SCAN left them after a search in PBEsol, and also from where the other hybrid did, and corrected for its size, with r²SCAN's changes of energy in a larger supercell of 96 atoms", "program": "Our DFT code, after the semilocal runs in VASP 6.6.1, with our own scripts for the search, the relaxations and the size correction", "known_error": "As it's run here, against 42 measured levels of 3d metals on a site (19 in Si or Ge), this method was 0.23 eV off on average, or 19% of the gap (89% at worst), where guessing mid-gap is 24% off. Any that it didn't find in the gap (7) count as at its edge. That missed our pass mark, since it often mistook the change from one guest to another. It gave no value for 3 more. As it's run here, 27 levels of 3d metals were 0.44 eV from measured ones on average, or 51% of their mean depth. We count that as a miss. Any that it didn't find in the gap (7) count as at its edge. It gave no value for 3 more, which may be the harder ones. The tests of the method as it's run here weren't blind: the calculation, and our rules for which values count, were refined after results on those cases had been seen, though nothing was fitted to them."}, "values": {"host_band_gap_eV": 2.37, "stable_charges": [0, -1], "transition_levels": [{"charges": "0/-1", "above_valence_band_eV": 0.22, "below_conduction_band_eV": 2.16}]}}}, "formation_energy_from_the_elements_in_mid_gap": {"about": "The guest comes from its element at 0 K, and any atom that it replaces returns to its own, so no compound limits their chemical potentials. The Fermi level is in the middle of HSE06's gap, and each method has its own lowest charge there. The elements have r²SCAN's structures and magnetic orders in each method, but for weak moments and moves worth under 0.05 eV, and any change that r²SCAN found in a larger supercell is added in each. Unless it's noted otherwise, the r²SCAN and rev-vdW-DF2 values are VASP's, shifted by our DFT code's difference from it on single points in r²SCAN. The HSE06 value comes from the same code and supercells as its levels, with no dispersion forces. The rev-vdW-DF2 value comes from single points in VASP on r²SCAN's structures and spins, at each charge within 0.5 eV of the lowest in r²SCAN. HSE06's and rev-vdW-DF2's formation energies haven't been checked against measurements. HSE06's value rests on elemental Ni, and a hybrid is poorly suited to a magnetic metal.", "r²SCAN": {"program": "VASP, shifted towards our DFT code", "charge": -1, "energy_eV": 1.57}, "HSE06": {"program": "our DFT code", "charge": -1, "energy_eV": 1.15, "by_charge_with_fermi_level_at_valence_band_top_eV": {"0": 1.77, "−1": 2.29, "−2": 3.95}}, "rev-vdW-DF2": {"program": "VASP, shifted towards our DFT code", "charge": -1, "energy_eV": 1.59}, "agreement": {"on_the_sign": "they agree", "spread_eV": 0.44, "spread_as_percent_of_the_mean_size": 31}}, "explaining_quantities": {"about": "These are for the first supercell, and the charges that came out stable, except those whose energy is only an estimate. Each functional relaxes from the last one's structure, and stops once it's predicted to gain under 8 meV more (16 in r²SCAN, after its first step), so distances may be a few hundredths of an Å off its own minimum, or still the last one's. One k-point can split bonds that should be equal, by as much as 6% for a soft centre in a narrow gap, and so a splitting of that size doesn't show a real distortion. A guest's move off its site may be false too. Orbitals are Kohn–Sham ones at the supercell's one k-point, which misses the band edges, and count from that functional's own valence-band top with no correction for the cell's charge, so they aren't transition levels. The nearest atoms needn't all be bonded.", "host_band_edges_on_r²SCAN's_structure_with_the_mean_potentials_aligned": {"r²SCAN": {"valence_band_top_eV": 0.0, "conduction_band_bottom_eV": 1.89}, "HSE06": {"valence_band_top_eV": -0.26, "conduction_band_bottom_eV": 2.03}}, "host_static_permittivity_in_r²SCAN_principal_values": [10.9, 10.9, 10.9], "r²SCAN": {"moments_and_shares": "within VASP's atomic spheres", "nearest_atoms_of_the_replaced_atom_Å": {"P": [2.36, 2.36, 2.36, 2.36]}, "by_charge": {"0": {"nearest_atoms_Å": {"P": [2.26, 2.26, 2.26, 2.26]}, "guest_off_its_site_Å": 0.01, "largest_move_of_a_host_atom_Å": 0.11, "the_cell's_moment_μB": 3, "moment_on_the_guest_μB": 1.31, "highest_filled_orbital": {"eV": -0.33, "percent_on_the_guest": 22}, "lowest_empty_orbital": {"eV": 0.46, "percent_on_the_guest": 59}}, "-1": {"nearest_atoms_Å": {"P": [2.24, 2.24, 2.28, 2.28]}, "guest_off_its_site_Å": 0.13, "largest_move_of_a_host_atom_Å": 0.16, "the_cell's_moment_μB": 2, "moment_on_the_guest_μB": 1.16, "highest_filled_orbital": {"eV": 0.23, "percent_on_the_guest": 53}, "lowest_empty_orbital": {"eV": 1.07, "percent_on_the_guest": 71}}, "-2": {"nearest_atoms_Å": {"P": [2.22, 2.22, 2.23, 2.23]}, "guest_off_its_site_Å": 0.02, "largest_move_of_a_host_atom_Å": 0.16, "the_cell's_moment_μB": 1, "moment_on_the_guest_μB": 0.69, "highest_filled_orbital": {"eV": 0.97, "percent_on_the_guest": 70}, "lowest_empty_orbital": {"eV": 1.57, "percent_on_the_guest": 75}}}}, "HSE06": {"moments_and_shares": "Hirshfeld's and Voronoi's, in our DFT code", "nearest_atoms_of_the_replaced_atom_Å": {"P": [2.36, 2.36, 2.36, 2.36]}, "by_charge": {"0": {"nearest_atoms_Å": {"P": [2.28, 2.28, 2.28, 2.29]}, "guest_off_its_site_Å": 0.01, "largest_move_of_a_host_atom_Å": 0.09, "the_cell's_moment_μB": 3, "moment_on_the_guest_μB": 1.57, "highest_filled_orbital": {"eV": -0.49, "percent_on_the_guest": 6}, "lowest_empty_orbital": {"eV": 1.03, "percent_on_the_guest": 44}}, "-1": {"nearest_atoms_Å": {"P": [2.31, 2.31, 2.34, 2.34]}, "guest_off_its_site_Å": 0.13, "largest_move_of_a_host_atom_Å": 0.1, "the_cell's_moment_μB": 2, "moment_on_the_guest_μB": 1.5, "highest_filled_orbital": {"eV": -0.2, "percent_on_the_guest": 18}, "lowest_empty_orbital": {"eV": 2.03, "percent_on_the_guest": 58}}, "-2": {"nearest_atoms_Å": {"P": [2.28, 2.29, 2.29, 2.31]}, "guest_off_its_site_Å": 0.07, "largest_move_of_a_host_atom_Å": 0.13, "the_cell's_moment_μB": 1, "moment_on_the_guest_μB": 0.91, "highest_filled_orbital": {"eV": 0.71, "percent_on_the_guest": 46}, "lowest_empty_orbital": {"eV": 2.64, "percent_on_the_guest": 3}}}}, "DD-RSH-CAM": {"moments_and_shares": "Hirshfeld's and Voronoi's, in our DFT code", "nearest_atoms_of_the_replaced_atom_Å": {"P": [2.37, 2.37, 2.37, 2.37]}, "by_charge": {"0": {"nearest_atoms_Å": {"P": [2.36, 2.37, 2.37, 2.45]}, "guest_off_its_site_Å": 0.06, "largest_move_of_a_host_atom_Å": 0.14, "the_cell's_moment_μB": 3, "moment_on_the_guest_μB": 1.93, "highest_filled_orbital": {"eV": -0.51, "percent_on_the_guest": 5}, "lowest_empty_orbital": {"eV": 0.21, "percent_on_the_guest": 10}}, "-1": {"nearest_atoms_Å": {"P": [2.36, 2.36, 2.39, 2.39]}, "guest_off_its_site_Å": 0.1, "largest_move_of_a_host_atom_Å": 0.07, "the_cell's_moment_μB": 2, "moment_on_the_guest_μB": 1.84, "highest_filled_orbital": {"eV": -0.37, "percent_on_the_guest": 6}, "lowest_empty_orbital": {"eV": 2.71, "percent_on_the_guest": 3}}}}}, "structure": {"host": {"relaxed_in": "r²SCAN", "relaxed_by": "our DFT code", "cell": {"a": 5.459}, "sites": [["Ga", "3c", 0, 0.5, 0.5], ["Al", "1a", 0, 0, 0], ["P", "4e", 0.25, 0.25, 0.25]], "starting_structure": "an ordered model of a disordered alloy, made by putting other elements into a structure from the Materials Project or the Crystallography Open Database and relaxing it with the learned potential PET-OMat"}, "defect_in_r²SCAN": {"supercell_vectors_Å": [[-5.459, -5.459, 5.459], [-5.459, 5.459, 5.459], [-5.459, 0.0, -10.919]], "the_16_nearest_atoms_from_the_guest_by_charge_Å": {"0": [["P", 1.31, -1.3, -1.31], ["P", 1.31, 1.31, 1.3], ["P", -1.3, 1.3, -1.31], ["P", -1.31, -1.31, 1.3], ["Al", 0.0, 2.71, 2.71], ["Al", 0.01, -2.71, 2.7], ["Ga", 2.71, -0.01, 2.7], ["Ga", -2.71, 2.71, 0.0], ["Al", 0.0, -2.71, -2.71], ["Ga", -2.7, -2.72, -0.01], ["Al", 0.01, 2.71, -2.72], ["Ga", -2.71, -0.01, -2.72], ["Ga", -2.71, 0.0, 2.71], ["Ga", 2.71, -2.71, 0.0], ["Ga", 2.72, 2.71, -0.01], ["Ga", 2.72, 0.0, -2.72]], "-1": [["P", 1.36, -1.16, -1.36], ["P", -1.37, -1.14, 1.37], ["P", -1.28, 1.41, -1.26], ["P", 1.25, 1.41, 1.29], ["Al", 0.01, -2.56, -2.7], ["Ga", 2.71, -2.56, -0.02], ["Al", -0.04, -2.55, 2.72], ["Ga", -2.72, -2.55, 0.04], ["Ga", 2.68, 0.16, 2.7], ["Ga", -2.7, 0.16, -2.68], ["Ga", 2.73, 0.12, -2.74], ["Ga", 2.67, 2.81, 0.03], ["Al", -0.02, 2.82, -2.67], ["Ga", -2.75, 0.12, 2.76], ["Ga", -2.7, 2.82, 0.0], ["Al", 0.0, 2.82, 2.7]], "-2": [["P", 1.29, -1.25, -1.31], ["P", -1.31, -1.24, 1.3], ["P", 1.29, 1.26, 1.32], ["P", -1.31, 1.25, -1.31], ["Ga", 2.67, 2.66, 0.04], ["Ga", 2.68, -2.66, -0.06], ["Al", -0.04, 2.67, -2.68], ["Ga", -2.69, 2.66, -0.04], ["Al", -0.05, -2.67, 2.69], ["Al", 0.02, 2.68, 2.69], ["Ga", -2.7, -2.66, 0.05], ["Al", 0.03, -2.67, -2.7], ["Ga", 2.7, 0.06, 2.72], ["Ga", 2.71, -0.05, -2.71], ["Ga", -2.72, 0.05, -2.72], ["Ga", -2.73, -0.05, 2.71]]}}}, "notes": {"on all the methods": ["Charges from +3 to −3 were calculated, in a supercell of 48 atoms whose images lie 9.5 Å apart. There, at one mean-value k-point, away from Γ, VASP relaxed 55 defect structures with PBEsol, and then, with r²SCAN, the best at each charge that the defect held. A relaxation stops, often at its first step in the second functional, once it is predicted to gain under 4 meV more in the first or 8 meV in the second (16 after its first step), and that gain is counted. One that runs out of steps may have up to 50 meV left. The size correction (after Kumagai and Oba) uses a static permittivity of 10.9. Of the structures in PBEsol, 20 began from random distortions, at charges of +1, 0, −1, −2 and −3. Where PBEsol left other forms near the best there, the lowest few were relaxed in r²SCAN too. That stage found no clearly lower state that is counted.", "Only the nearest neighbours are listed, so longer bonds may be left out.", "Every value leaves out spin–orbit coupling, which in r²SCAN narrows the host's gap by 0.02 eV (1%).", "The host was relaxed with its symmetry kept. On a coarser k-mesh that both codes took, VASP's gap with the supercell's PAW files differs from our DFT code's in HSE06 by +0.000 eV (+0.0%), and in DD-RSH-CAM by +0.007 eV (+0.3%).", "DD-RSH-CAM's share of exact exchange comes from the electronic permittivity in r²SCAN, and wasn't made self-consistent. Fitted to the screening in the random-phase approximation on r²SCAN's bands, its inverse range is 1.25 Å⁻¹.", "The search can still miss a lower structure. In 91 settled defects of a random sample, twelve further random starting structures at each charge that they held lowered the least energy at some Fermi level by over 0.1 eV in 11, in r²SCAN's first supercell. The median of those falls was 0.4 eV (17% of the gap), and the largest 1.9 eV. Counting unstable charges too, 27 of 424 states fell by over 0.1 eV. This record's values include no such further random structures.", "To scale any error here, 0.1 eV is 4.4% of this crystal's gap in HSE06. The tests and other runs of ours that the methods' notes cite mostly used earlier builds of the programs."], "on r²SCAN": ["Aligned by the mean electrostatic potential, HSE06's valence-band top lies 0.26 eV below r²SCAN's, and its conduction-band bottom 0.14 eV above r²SCAN's, whose gap is 1.89 eV with the supercell's settings. Unless it is said below, a deep level stays put while those edges move, so its depth changes by that edge's shift.", "With r²SCAN, VASP also relaxed the states that are stable or nearly so in a larger supercell, of 96 atoms whose images lie 13.4 Å apart, and corrected them likewise. That changed their energies by −0.16 eV at 0, 0.00 eV at −1, −0.13 eV at −2 and −0.11 eV at −3. One more state was run in that cell, but at a charge of +1, a carrier that was held in the first cell didn't stay localised there by our test, which can be too strict, so its energy is less sure. The results include those changes, while the structures are the first cell's. Any other charge takes the change of the nearest one that was repeated. Counting from the valence-band top, the first cell alone gave (0/−1) at 0.72 eV; (−1/−2) at 1.76 eV. A still larger cell might move (0/−1) and (−1/−2) by up to as much again, either way.", "No positive state was found to be stable in the gap (though the crossing (+1/0) lies only 0.17 eV inside the valence band).", "At a charge of −1, with two unpaired electrons and 75% of the atoms' spin on one Ni, it has 4 P at 2.24 to 2.28 Å, where Ga had 4 P at 2.36 Å. At a charge of −2, with one unpaired electron and 82% of the atoms' spin on one Ni, it has 4 P at 2.23 Å, where Ga had 4 P at 2.36 Å. At a charge of 0, with three unpaired electrons and 61% of the atoms' spin on one Ni, it has 4 P at 2.26 Å, where Ga had 4 P at 2.36 Å.", "These energies put the crystal 3 meV per atom above its competing phases of other formulas, which is within the functional's error, so it is taken as level with them, which narrows the chemical potentials' range or fixes them.", "At a charge of 0 the defect can capture an electron from the conduction-band bottom, which frees 1.41 eV. Its luminescence isn't settled, since its relaxation energy depends too much on the supercell. The atoms then move, by 1.8 amu^½ Å in mass-weighted distance. Any error in HSE06's gap passes into these energies.", "Where Ni has a partly filled d or f shell, its levels are less sure, since r²SCAN misplaces such a shell.", "These numbers aren't settled, and are only for information. With the Fermi level at the valence-band top, the formation energy came out at 3.11 eV at a charge of +3.", "With the Fermi level less than 0.16 eV below the conduction-band bottom its energy is below zero, so it would form until it had pushed the Fermi level back.", "The size correction reaches 1.6 eV in the first supercell, so the energy at a charge of −3 is less sure.", "The chemical potentials rest on energies at 0 K in r²SCAN, by our DFT code, of the elements, the host and any competing phases, each relaxed within its symmetry and searched for lower magnetic states in small cells. Those phases were picked from lists of known and predicted crystals by earlier calculations and learned potentials' estimates, so one may have been missed. Unmeasured cells that seem to be only the host with a little of the guest weren't counted."], "on HSE06": ["Our DFT code then relaxed the perfect cell and nine of the defect's structures in HSE06, on the same lattice. The perfect cell's atoms hardly moved. The valence-band top and the gap of 2.29 eV are HSE06's by our DFT code for the crystal's own cell, whose atoms were relaxed likewise, but on a k-mesh and with its symmetry kept. That hardly changed the gap.", "At each structure's end our DFT code searched for a lower electronic state, with the net spin free. The atoms were held in that search, so it can miss a state that is lower only once they have moved. For the states that count it found none more than 0.03 eV lower.", "At a charge of 0 the defect was also relaxed from the structure and spin that it has in DD-RSH-CAM, which gave no clearly lower state that it holds tightly.", "With r²SCAN, VASP also relaxed the states that are stable or nearly so in a larger supercell, of 96 atoms whose images lie 13.4 Å apart, and corrected them likewise. That changed their energies by −0.16 eV at 0, 0.00 eV at −1, −0.13 eV at −2 and −0.11 eV at −3. One more state was run in that cell, but at a charge of +1, a carrier that was held in the first cell didn't stay localised there by our test, which can be too strict, so its energy is less sure. HSE06 wasn't run in that cell, and its energies at those charges are given the same changes. A still larger cell might move a level by up to as much again, either way. Any other charge takes the change of the nearest one that was repeated.", "As the Fermi level rises through the gap, the defect's charge goes from 0 to −1, then −2. (0/−1) lies 0.52 eV above the valence-band top and 1.76 eV below the conduction-band bottom. (−1/−2) lies 1.66 eV above the valence-band top and 0.63 eV below the conduction-band bottom. No positive state was found to be stable in the gap (though the crossing (+1/0) lies only 0.46 eV inside the valence band).", "Counting from the valence-band top, the study from r²SCAN's energies, in the same gap, has (0/−1) at 0.88 eV; (−1/−2) at 1.63 eV.", "At a charge of −1, with two unpaired electrons and 75% of the atoms' spin on one Ni, it has 4 P at 2.31 to 2.34 Å, where Ga had 4 P at 2.36 Å. At a charge of 0, with three unpaired electrons and 52% of the atoms' spin on one Ni, it has 4 P at 2.28 Å, where Ga had 4 P at 2.36 Å. At a charge of −2, with one unpaired electron and 87% of the atoms' spin on one Ni, it has 4 P at 2.28 to 2.31 Å, where Ga had 4 P at 2.36 Å.", "The defect's own relaxation in HSE06 gained 0.01 eV at +3, 0.02 eV at +2, 0.02 eV at +1, 0.02 eV at 0, 0.07 eV at −1, 0.10 eV at −2 and 0.01 eV at −3.", "At a charge of −2 the defect can capture a hole from the valence-band top, which frees 1.66 eV. The atoms then move, by 1.8 amu^½ Å in mass-weighted distance, and give 0.16 eV to phonons, so the emission peaks at 1.50 eV. Of that relaxation, 0.04 eV is the correction for the cell's size, mostly for the ions' polarisation beyond it. The motion and its forces are only those within the cell. By the forces that set off that motion, the phonons' mean energy is 30 meV, and so the Huang–Rhys factor is 5.4. That makes the band 0.17 eV wide at half its height in the cold, and 0.23 eV at 300 K. The two states' parabolas cross 3.4 eV up, which is the classical barrier to capture without light. Any error in HSE06's gap passes into these energies. Stiff modes rule the phonons' mean energy, so the Huang–Rhys factor is a lower bound. This isn't the light of a transition within Ni's own d or f shells, which wasn't calculated. This hybrid's light, as it's calculated here, wasn't checked against measurement.", "Where Ni has a partly filled d or f shell, its levels are less sure, since its starting structures and spins come from semilocal functionals, and a hybrid too can misplace such a shell."], "on DD-RSH-CAM": ["Our DFT code then relaxed the perfect cell and ten of the defect's structures in DD-RSH-CAM, on the same lattice. The perfect cell's atoms moved by up to 0.01 Å, which gained 0.01 eV, and the defect's structures were given the same moves beforehand. The valence-band top and the gap of 2.38 eV are DD-RSH-CAM's by our DFT code for the crystal's own cell, whose atoms were relaxed likewise, but on a k-mesh and with its symmetry kept. That widened the gap by 0.01 eV. DD-RSH-CAM's share of exact exchange falls from 100% at short range to 11% at long range, which is the inverse of the crystal's electronic permittivity, and is half way between at 0.4 Å.", "At each structure's end our DFT code searched for a lower electronic state, with the net spin free. The atoms were held in that search, so it can miss a state that is lower only once they have moved. At a charge of +3 it found a state 1.58 eV lower, with a net moment of 0.0 μB, which isn't counted, since a carrier is in a band or a wide orbital there, which gains too much by exchange with itself in so small a cell. At a charge of −3 that search didn't finish.", "At a charge of +1 the defect was also relaxed from the structure and spin that it has in HSE06, which gave no clearly lower state that it holds tightly. At a charge of 0 the defect was also relaxed from the structure and spin that it has in HSE06, which gave no clearly lower state that it holds tightly.", "With r²SCAN, VASP also relaxed the states that are stable or nearly so in a larger supercell, of 96 atoms whose images lie 13.4 Å apart, and corrected them likewise. That changed their energies by −0.16 eV at 0, 0.00 eV at −1, −0.13 eV at −2 and −0.11 eV at −3. One more state was run in that cell, but at a charge of +1, a carrier that was held in the first cell didn't stay localised there by our test, which can be too strict, so its energy is less sure. DD-RSH-CAM wasn't run in that cell, and its energies at those charges are given the same changes. A still larger cell might move a level by up to as much again, either way. Any other charge takes the change of the nearest one that was repeated.", "As the Fermi level rises through the gap, the defect's charge goes from 0 to −1. (0/−1) lies 0.22 eV above the valence-band top and 2.16 eV below the conduction-band bottom. No positive state was found to be stable in the gap (though the crossing (+1/0) lies only 0.35 eV inside the valence band).", "Counting from the valence-band top, the study from r²SCAN's energies, in HSE06's gap of 2.3 eV, has (0/−1) at 0.88 eV; (−1/−2) at 1.63 eV. That puts (0/−1) 1.41 eV and (−1/−2) 0.66 eV below HSE06's conduction-band bottom.", "At a charge of −1, with two unpaired electrons and 92% of the atoms' spin on one Ni, it has 4 P at 2.38 Å, where Ga had 4 P at 2.37 Å. At a charge of 0, with three unpaired electrons and 64% of the atoms' spin on one Ni, it has 4 P at 2.36 to 2.45 Å, where Ga had 4 P at 2.37 Å.", "The defect's own relaxation in DD-RSH-CAM gained 0.10 eV at +3, 0.61 eV at +2, 0.51 eV at +1, 0.31 eV at 0, 0.29 eV at −1, 0.20 eV at −2 and 0.01 eV at −3.", "At a charge of 0 the defect can capture an electron from the conduction-band bottom, which frees 2.16 eV. Its luminescence isn't settled, since its relaxation energy depends too much on the supercell. The atoms then move, by 1.1 amu^½ Å in mass-weighted distance. Any error in DD-RSH-CAM's gap passes into these energies.", "Where Ni has a partly filled d or f shell, its levels are less sure, since its starting structures and spins come from semilocal functionals, and a hybrid too can misplace such a shell.", "The search can miss holes that are trapped on separate anions, and the hybrid was given a further start for them only where its notes say so, on one choice of atoms. So a state with several holes may lie lower than any here, by some tenths of an eV or more, which would move or add levels on the valence band's side."]}, "run_times": ["HSE06 single point, with a search for lower states, in our DFT code, 2 runs (48 atoms): 100 to 962 s each on 8 vCPUs (AMD EPYC, Intel Xeon).", "HSE06 relaxation, with a search for lower states, in our DFT code, 11 runs (48 atoms): 170 to 783 s each on 8 vCPUs (AMD EPYC, Intel Xeon).", "HSE06 band edges of the host in our DFT code, 2 runs (8 atoms): 13 s each on 16 vCPUs (AMD EPYC).", "HSE06 relaxation of the host's own cell in our DFT code (8 atoms): 9 s on 8 vCPUs (AMD EPYC).", "DD-RSH-CAM single point, with a search for lower states, in our DFT code, 2 runs (48 atoms): 170 to 1,490 s each on 8 vCPUs (Intel Xeon).", "DD-RSH-CAM relaxation, with a search for lower states, in our DFT code, 12 runs (48 atoms): 154 to 1,853 s each on 8 vCPUs (AMD EPYC, Intel Xeon).", "DD-RSH-CAM band edges of the host in our DFT code, 2 runs (8 atoms): 11 s each on 16 vCPUs (AMD EPYC).", "DD-RSH-CAM relaxation of the host's own cell in our DFT code (8 atoms): 35 s on 8 vCPUs (Intel Xeon).", "HSE06 single point of a reference in our DFT code, 2 runs (1 to 4 atoms): 24 to 94 s each on 8 vCPUs (AMD EPYC).", "r²SCAN single point, with a search for lower states, in our DFT code, 4 runs (48 atoms): 41 to 148 s each on 8 vCPUs (AMD EPYC, Intel Xeon).", "r²SCAN single point of a reference in our DFT code, 2 runs (1 to 4 atoms): 4 to 5 s each on 8 vCPUs (AMD EPYC)."]}